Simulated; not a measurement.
{"formula": "C16H10Cu3N7S3", "space_group": "P1", "property": "band gap", "method": {"name": "HSE06, without phonons or spin–orbit coupling, but for the values that name the coupling", "program": "dft", "known_error": "In our tests on 80 compounds of Cu or Ag, HSE06 missed the measured gap by 0.35 eV on average, and was usually too narrow."}, "notes": ["Coordinates of k are in the reciprocal axes of the conventional cell."], "caution": "The crystal's structure or ground state is in some doubt; see the notes after the results.", "values": {"band_gap_eV": 2.42, "gap_type": "indirect", "valence_top_at": "zone-boundary point k = (0.5, 0.5, 0)", "conduction_bottom_at": "Γ", "least_direct_gap_eV": 2.46, "least_direct_gap_at": "zone-boundary point k = (0.5, 0.5, 0)", "band_gap_with_spin_orbit_eV": 2.41}, "structure": {"cell": {"a": 5.733, "b": 8.286, "c": 10.066, "alpha": 86.91, "beta": 84.99, "gamma": 79.47}, "sites": [["Cu", "1a", 0, 0, 0], ["Cu", "1a", 0.0894, 0.117, 0.3281], ["Cu", "1a", 0.7651, 0.8466, 0.6511], ["C", "1a", 0.0105, 0.4853, 0.637], ["C", "1a", 0.222, 0.4033, 0.5721], ["C", "1a", 0.2476, 0.9685, 0.5972], ["C", "1a", 0.2845, 0.5108, 0.4704], ["C", "1a", 0.4882, 0.493, 0.3731], ["C", "1a", 0.5102, 0.5976, 0.2609], ["C", "1a", 0.5045, 0.4256, 0.8872], ["C", "1a", 0.5331, 0.8934, 0.9293], ["C", "1a", 0.6179, 0.2902, 0.9585], ["C", "1a", 0.6195, 0.0107, 0.2603], ["C", "1a", 0.6284, 0.4934, 0.7805], ["C", "1a", 0.6758, 0.3633, 0.3934], ["C", "1a", 0.7167, 0.5677, 0.1766], ["C", "1a", 0.8666, 0.4242, 0.7483], ["C", "1a", 0.8931, 0.4353, 0.2044], ["C", "1a", 0.9662, 0.2886, 0.8257], ["N", "1a", 0.1135, 0.6467, 0.4782], ["N", "1a", 0.3321, 0.9367, 0.9642], ["N", "1a", 0.418, 0.0618, 0.2892], ["N", "1a", 0.4437, 0.917, 0.6215], ["N", "1a", 0.8463, 0.222, 0.928], ["N", "1a", 0.8732, 0.3327, 0.3114], ["N", "1a", 0.9477, 0.6361, 0.5794], ["H", "1a", 0.0557, 0.4075, 0.1398], ["H", "1a", 0.1501, 0.2296, 0.8053], ["H", "1a", 0.1003, 0.7535, 0.4226], ["H", "1a", 0.3133, 0.2802, 0.5931], ["H", "1a", 0.3201, 0.4776, 0.9149], ["H", "1a", 0.3703, 0.7002, 0.2387], ["H", "1a", 0.5265, 0.233, 0.042], ["H", "1a", 0.5422, 0.5979, 0.7224], ["H", "1a", 0.6667, 0.2811, 0.4802], ["H", "1a", 0.7419, 0.6457, 0.0887], ["S", "1a", 0.8144, 0.8314, 0.8779], ["S", "1a", 0.9033, 0.9405, 0.2193], ["S", "1a", 0.9767, 0.0422, 0.5569]], "relaxed_in": "r²SCAN+rVV10", "starting_structure": "a measured one from the Crystallography Open Database"}, "ground_state": {"method": "r²SCAN+rVV10", "program": "dft", "energy_above_hull_meV_per_atom": 249, "band_gap_eV": 1.43, "magnetic_order": "none"}, "notes_on_the_results": {"notes": ["The gap with spin–orbit coupling is HSE06's, less the 0.01 eV that the coupling takes from the gap in r²SCAN on this structure.", "The remaining notes are on the crystal's structure and ground state.", "Its volume ends 7% smaller than in the measured structure from which it began."]}, "run_times": {"this_property": ["HSE06 single point with band energies (39 atoms, 40 k-points, bands at 4 k-points): 80 s on 32 vCPUs (AMD EPYC).", "r²SCAN single point, 2 runs (39 atoms): 15 s (24 k-points) and 30 s (84 k-points) on 16 vCPUs (AMD EPYC).", "r²SCAN single point with band energies, 3 runs (39 atoms, 24 k-points): from 16 s (bands at 15 k-points) to 39 s (bands at 81 k-points) on 16 vCPUs (AMD EPYC), summing to 88 s.", "r²SCAN+SOC single point with band energies (39 atoms, 24 k-points, with a search for the band edges over many further k-points): 1.8 min on 16 vCPUs (AMD EPYC).", "Together these used 1.8 vCPU-hours.", "Of these, the runs added for a study of the band edges with spin–orbit coupling (methods run: r²SCAN, r²SCAN+SOC) used 64 vCPU-minutes.", "A calculation may also rest on runs that weren't added for it."]}}